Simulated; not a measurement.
{"material": "amorphous Ga₀.₆Y₀.₄O₀.₉₁N₀.₃₉ on InGaAs₂", "family": "amorphous insulators on silicon, germanium and other cubic channels", "design": {"channel": "InGaAs2", "host": "Ga", "guest": "Y", "share": 0.4, "nitrogen": 0.3}, "what": "one periodic stack of amorphous Ga₀.₆Y₀.₄O₀.₉₁N₀.₃₉ and InGaAs₂(001), with two interfaces", "formula": "Ga66In24Y28As40N30O72", "method": "A stack is periodic, with two abrupt interfaces on InGaAs₂(001), and has no native oxide, interlayer, hydrogen or fixed charge. Both of the channel's faces end in Ga and In. The insulator has just enough extra anions to take the electrons of the faces' cut bonds. The channel is an unstrained, ordered cell of eight atoms, and not a random alloy. The insulator was melted and quenched between the faces by the learned potential PET-MAD, with every mass set to 25 u, under restraints that keep the channel whole, its back bonds free of anions, the anions apart and the film unpolarised. Then r²SCAN relaxed it for up to about eight steps at one k-point, with the channel's inner planes held, and lined up the two sides by the potentials at their atoms. The insulator's edges are medians over 6 cells of the glass alone, which PET-MAD quenched and r²SCAN relaxed. They are from PBE0 with 1/ε∞ of exact exchange, in one snapshot of PET-MAD's zero-point and 300 K vibrations. The channel's edges are HSE06's at r²SCAN's lattice, with the valence edge raised as spin–orbit coupling raises r²SCAN's. The code is our DFT code, but for the channel's lattice and spin–orbit shift and the glass's ε∞, which are VASP's.", "check_against_measurements": {"summary": "This method failed its check, against internal photoemission from one group on 12 channels and photoemission from seven groups on silicon. Between channels, a change in the insulator's conduction edge over the channel's valence edge was 0.68 eV off (root mean square), where 0.5 was allowed and predicting no change gives 0.70. A change of insulator was 0.69 eV off for electrons, against 0.64, and 0.87 for holes, against 0.92. Without silica, both were about twice as far off as predicting no change. Against internal photoemission, the conduction edges of insulators other than silica lay 0.5 eV too low on silicon, on average, and 0.5 eV too high on germanium. Barriers for holes were 0.7 eV too high on average, and Al₂O₃'s and HfO₂'s on silicon 0.9 to 2.3 eV too high. Nine of the alloy channels weren't compared, SiGe among them. The channel's gap, which the barrier for electrons subtracts, is unchecked, as are the density, the permittivity and the bonds.", "properties": {}}, "caveats": ["The potential feels no long-range field, and it sets where the ions near the interface end up, and so the interface's dipole. Melting eight pairs again in r²SCAN moved their mean barriers by up to 0.7 eV, and the standard errors leave that out.", "A stack has a gap if r²SCAN gives it over 0.3 eV at its one k-point. The others are averaged in, and the mean is unsound if they are the majority.", "By our own rule, a cell is partly crystallised if its cations' strongest Bragg peak is over half a perfect crystal's. Glassy ones have 0.15 to 0.4 of it, and some lie between.", "The hybrid's gaps of these glasses can miss those of real films by about 2 eV either way. Silica's is 9.9 eV against a measured 8.9 (Afanas'ev and Stesmans, 2000)."], "this_stack": {"electron_barrier_ev": 1.953, "hole_barrier_ev": 1.345, "r2scan_gap_at_one_k_point_ev": 1.212}, "mean_of_all_stacks": {"electron_barrier_ev": 1.586, "hole_barrier_ev": 1.712, "percent_with_a_gap": 90.0}, "partly_crystallised": false, "strongest_bragg_peak_of_the_cations": 0.139, "mean_atom_of_the_channel_faces": {"bonds_to_insulator_anions": 2.062, "bonds_to_insulator_cations": 0.125, "bonds_along_the_face": 0.0, "share_with_under_four_bonds": 0.188}, "largest_force_left_ev_angstrom": 0.066, "quench_ps": 13.8, "structure_from_learned_potential": {"lattice_angstrom": [[11.782, 0.0, 0.0], [0.0, 11.782, 0.0], [0.0, 0.0, 34.502]], "sites_fractional": [["Ga", 0.9981, 0.9893, 0.4216], ["In", 0.2095, 0.2124, 0.4394], ["Ga", 0.9665, 0.4796, 0.4144], ["In", 0.2428, 0.7105, 0.4272], ["Ga", 0.4547, 0.9602, 0.4264], ["In", 0.783, 0.2882, 0.4325], ["Ga", 0.5248, 0.531, 0.4301], ["In", 0.759, 0.7654, 0.4357], ["As", 0.114, 0.3601, 0.3866], ["As", 0.3696, 0.1256, 0.3911], ["As", 0.1172, 0.8568, 0.3826], ["As", 0.3907, 0.6147, 0.383], ["As", 0.6175, 0.3759, 0.3897], ["As", 0.8799, 0.1297, 0.3869], ["As", 0.6093, 0.8694, 0.3876], ["As", 0.8739, 0.6362, 0.383], ["Ga", 0.9966, 0.2461, 0.341], ["In", 0.2481, 0.9961, 0.3428], ["Ga", 0.997, 0.7473, 0.3398], ["In", 0.2465, 0.4927, 0.3421], ["Ga", 0.4978, 0.2495, 0.3449], ["In", 0.7422, 0.9983, 0.3438], ["Ga", 0.501, 0.7503, 0.3418], ["In", 0.7452, 0.4977, 0.3418], ["As", 0.1151, 0.125, 0.2988], ["As", 0.385, 0.375, 0.2988], ["As", 0.1151, 0.625, 0.2988], ["As", 0.385, 0.875, 0.2988], ["As", 0.6151, 0.125, 0.2988], ["As", 0.885, 0.375, 0.2988], ["As", 0.6151, 0.625, 0.2988], ["As", 0.885, 0.875, 0.2988], ["Ga", 0.0, 0.0, 0.2561], ["In", 0.25, 0.25, 0.2561], ["Ga", 0.0, 0.5, 0.2561], ["In", 0.25, 0.75, 0.2561], ["Ga", 0.5, 0.0, 0.2561], ["In", 0.75, 0.25, 0.2561], ["Ga", 0.5, 0.5, 0.2561], ["In", 0.75, 0.75, 0.2561], ["As", 0.1151, 0.375, 0.2134], ["As", 0.385, 0.125, 0.2134], ["As", 0.1151, 0.875, 0.2134], ["As", 0.385, 0.625, 0.2134], ["As", 0.6151, 0.375, 0.2134], ["As", 0.885, 0.125, 0.2134], ["As", 0.6151, 0.875, 0.2134], ["As", 0.885, 0.625, 0.2134], ["Ga", 0.0, 0.25, 0.1707], ["In", 0.25, 0.0, 0.1707], ["Ga", 0.0, 0.75, 0.1707], ["In", 0.25, 0.5, 0.1707], ["Ga", 0.5, 0.25, 0.1707], ["In", 0.75, 0.0, 0.1707], ["Ga", 0.5, 0.75, 0.1707], ["In", 0.75, 0.5, 0.1707], ["As", 0.1151, 0.125, 0.1281], ["As", 0.385, 0.375, 0.1281], ["As", 0.1151, 0.625, 0.1281], ["As", 0.385, 0.875, 0.1281], ["As", 0.6151, 0.125, 0.1281], ["As", 0.885, 0.375, 0.1281], ["As", 0.6151, 0.625, 0.1281], ["As", 0.885, 0.875, 0.1281], ["Ga", 0.0041, 0.9973, 0.0842], ["In", 0.2569, 0.2437, 0.0839], ["Ga", 0.9975, 0.5049, 0.0869], ["In", 0.2573, 0.7492, 0.0855], ["Ga", 0.4998, 0.0024, 0.0831], ["In", 0.7621, 0.2365, 0.0845], ["Ga", 0.5034, 0.4968, 0.087], ["In", 0.7482, 0.7548, 0.0841], ["As", 0.1233, 0.3873, 0.0461], ["As", 0.3914, 0.1266, 0.0356], ["As", 0.1293, 0.8773, 0.0423], ["As", 0.4131, 0.6348, 0.0406], ["As", 0.6186, 0.3692, 0.0477], ["As", 0.896, 0.117, 0.037], ["As", 0.6278, 0.8919, 0.038], ["As", 0.8922, 0.6356, 0.0414], ["Ga", 0.9946, 0.2794, 0.0038], ["In", 0.2572, 0.9954, 0.9933], ["Ga", 0.0291, 0.7462, 0.9981], ["In", 0.2321, 0.5542, 0.0121], ["Ga", 0.5335, 0.2492, 0.9979], ["In", 0.7447, 0.0247, 0.9854], ["Ga", 0.537, 0.7556, 0.9949], ["In", 0.7652, 0.4843, 0.0097], ["O", 0.0926, 0.6245, 0.8898], ["Ga", 0.6037, 0.7697, 0.732], ["O", 0.2608, 0.2536, 0.5873], ["O", 0.13, 0.7996, 0.4878], ["O", 0.0484, 0.4636, 0.7273], ["O", 0.0618, 0.3333, 0.573], ["O", 0.9564, 0.7333, 0.74], ["O", 0.1451, 0.2378, 0.652], ["Y", 0.3844, 0.5739, 0.6855], ["N", 0.6841, 0.802, 0.5624], ["O", 0.7319, 0.4089, 0.6371], ["Y", 0.5397, 0.1711, 0.9104], ["N", 0.3501, 0.9722, 0.8461], ["Ga", 0.3612, 0.9893, 0.9024], ["Ga", 0.7569, 0.9126, 0.53], ["O", 0.9518, 0.4953, 0.5332], ["Ga", 0.2013, 0.9043, 0.8448], ["O", 0.3304, 0.8818, 0.6567], ["Ga", 0.8233, 0.6644, 0.7279], ["Ga", 0.5686, 0.0773, 0.5788], ["Ga", 0.6036, 0.406, 0.9257], ["O", 0.6175, 0.6423, 0.4487], ["O", 0.2906, 0.9028, 0.9418], ["Ga", 0.7824, 0.7615, 0.5986], ["O", 0.8781, 0.6841, 0.4816], ["Ga", 0.2953, 0.3795, 0.864], ["Ga", 0.7842, 0.1928, 0.5316], ["Ga", 0.3098, 0.4462, 0.4934], ["N", 0.5824, 0.8311, 0.855], ["Ga", 0.8114, 0.0364, 0.8957], ["Ga", 0.7769, 0.1447, 0.7237], ["O", 0.0582, 0.3052, 0.9552], ["N", 0.6548, 0.2294, 0.7028], ["N", 0.7939, 0.5058, 0.7132], ["O", 0.2608, 0.724, 0.5885], ["O", 0.755, 0.3183, 0.5618], ["O", 0.2341, 0.3917, 0.9121], ["Y", 0.9287, 0.5805, 0.8579], ["Ga", 0.1631, 0.9875, 0.7607], ["Y", 0.86, 0.299, 0.9266], ["Ga", 0.1939, 0.6413, 0.8477], ["Ga", 0.0224, 0.9969, 0.9343], ["N", 0.8969, 0.4163, 0.4583], ["Y", 0.0096, 0.128, 0.685], ["O", 0.8154, 0.621, 0.6152], ["N", 0.2239, 0.3058, 0.4924], ["N", 0.0857, 0.9005, 0.8016], ["Ga", 0.5865, 0.1161, 0.4981], ["O", 0.8116, 0.2958, 0.8126], ["N", 0.9855, 0.838, 0.9531], ["O", 0.4221, 0.1176, 0.6768], ["Y", 0.4412, 0.9549, 0.7082], ["O", 0.5033, 0.0013, 0.4771], ["Ga", 0.6567, 0.6258, 0.9218], ["O", 0.5566, 0.1302, 0.8454], ["O", 0.8421, 0.0266, 0.6941], ["O", 0.5467, 0.4264, 0.5789], ["O", 0.5952, 0.5239, 0.8863], ["Ga", 0.5973, 0.8661, 0.9089], ["Ga", 0.5644, 0.2635, 0.7466], ["Y", 0.4258, 0.49, 0.7975], ["N", 0.2066, 0.1398, 0.7708], ["O", 0.3472, 0.146, 0.9105], ["O", 0.9293, 0.1891, 0.5137], ["O", 0.3045, 0.3588, 0.7818], ["O", 0.9412, 0.4444, 0.9001], ["O", 0.1142, 0.084, 0.5571], ["O", 0.8614, 0.3524, 0.9879], ["O", 0.2817, 0.8708, 0.7449], ["O", 0.6934, 0.2352, 0.4845], ["O", 0.7021, 0.5298, 0.515], ["O", 0.6844, 0.5091, 0.9571], ["O", 0.4918, 0.3263, 0.9526], ["N", 0.5719, 0.1915, 0.6157], ["Ga", 0.7559, 0.9157, 0.6716], ["Y", 0.3135, 0.1533, 0.5377], ["N", 0.3078, 0.4974, 0.5489], ["N", 0.4505, 0.1632, 0.7605], ["Ga", 0.0991, 0.1967, 0.599], ["O", 0.1041, 0.9852, 0.7101], ["O", 0.3193, 0.4439, 0.629], ["N", 0.8944, 0.2556, 0.7181], ["O", 0.6297, 0.1507, 0.9718], ["Y", 0.9057, 0.4607, 0.595], ["Y", 0.6076, 0.7002, 0.5116], ["O", 0.4424, 0.35, 0.8487], ["Y", 0.6659, 0.376, 0.84], ["O", 0.2427, 0.5815, 0.4724], ["O", 0.9082, 0.8825, 0.4455], ["Ga", 0.1537, 0.6679, 0.6217], ["Ga", 0.6498, 0.508, 0.7408], ["O", 0.0515, 0.3651, 0.8003], ["Ga", 0.5793, 0.1361, 0.6669], ["N", 0.8174, 0.0101, 0.8434], ["Ga", 0.8475, 0.5357, 0.4955], ["O", 0.488, 0.2159, 0.5222], ["Y", 0.0896, 0.4838, 0.9336], ["N", 0.5866, 0.4011, 0.775], ["O", 0.483, 0.6262, 0.6237], ["Ga", 0.9994, 0.7633, 0.79], ["Y", 0.1618, 0.7791, 0.9213], ["O", 0.2892, 0.9877, 0.5108], ["N", 0.9117, 0.1127, 0.927], ["O", 0.0981, 0.5261, 0.6086], ["O", 0.2129, 0.2439, 0.851], ["Y", 0.5885, 0.3851, 0.5177], ["N", 0.6862, 0.662, 0.7607], ["O", 0.8008, 0.6803, 0.9028], ["Y", 0.9018, 0.39, 0.7635], ["Ga", 0.6477, 0.3222, 0.6035], ["Y", 0.3353, 0.2525, 0.648], ["N", 0.7425, 0.9265, 0.929], ["N", 0.6878, 0.2952, 0.8994], ["O", 0.6089, 0.9749, 0.6694], ["Y", 0.1192, 0.431, 0.6722], ["Y", 0.6637, 0.5789, 0.6538], ["O", 0.7281, 0.7631, 0.6902], ["O", 0.1342, 0.077, 0.961], ["O", 0.9918, 0.0985, 0.6225], ["Y", 0.1662, 0.488, 0.7723], ["Ga", 0.3134, 0.2409, 0.7444], ["Y", 0.384, 0.167, 0.8226], ["Ga", 0.9669, 0.8123, 0.4899], ["O", 0.2888, 0.3438, 0.7022], ["Y", 0.6284, 0.9949, 0.8109], ["N", 0.1328, 0.6427, 0.9728], ["Ga", 0.4186, 0.5121, 0.5914], ["O", 0.0799, 0.6309, 0.8088], ["O", 0.5086, 0.9882, 0.921], ["O", 0.9987, 0.1318, 0.8211], ["O", 0.6939, 0.8476, 0.4854], ["O", 0.5519, 0.5075, 0.6969], ["O", 0.9523, 0.3853, 0.6499], ["N", 0.4306, 0.7617, 0.5293], ["O", 0.8799, 0.7472, 0.8251], ["Y", 0.0321, 0.347, 0.5081], ["Ga", 0.4228, 0.8118, 0.8438], ["Ga", 0.0177, 0.0549, 0.5137], ["O", 0.3196, 0.5844, 0.7494], ["Ga", 0.2053, 0.935, 0.4709], ["O", 0.4639, 0.4604, 0.4761], ["Y", 0.1806, 0.8296, 0.6858], ["O", 0.7771, 0.5255, 0.8282], ["Ga", 0.8487, 0.8066, 0.9292], ["Ga", 0.9851, 0.9792, 0.8397], ["O", 0.2665, 0.5103, 0.8354], ["Y", 0.2618, 0.6862, 0.5265], ["Ga", 0.8268, 0.3678, 0.6827], ["N", 0.0969, 0.0545, 0.4624], ["Y", 0.7019, 0.696, 0.8244], ["O", 0.5754, 0.9082, 0.7564], ["Y", 0.4165, 0.8171, 0.6042], ["Y", 0.1749, 0.2071, 0.9159], ["O", 0.8395, 0.8827, 0.6263], ["O", 0.3267, 0.8724, 0.4425], ["N", 0.929, 0.921, 0.5306], ["N", 0.6895, 0.0644, 0.5393], ["Y", 0.9993, 0.9364, 0.5961], ["N", 0.2729, 0.7654, 0.8645], ["O", 0.2029, 0.6341, 0.6724], ["N", 0.5739, 0.7418, 0.9444], ["O", 0.0785, 0.8047, 0.6306], ["Ga", 0.4298, 0.9174, 0.5213], ["Ga", 0.8422, 0.1471, 0.8133], ["N", 0.4404, 0.994, 0.5702], ["Ga", 0.1185, 0.2254, 0.8063], ["O", 0.7533, 0.0902, 0.7732], ["Ga", 0.2062, 0.4168, 0.5829], ["Ga", 0.3737, 0.7372, 0.7552], ["N", 0.4614, 0.7455, 0.7091], ["N", 0.0825, 0.9465, 0.8835], ["O", 0.4368, 0.7023, 0.803]]}, "structure_after_r2scan": {"lattice_angstrom": [[11.782, 0.0, 0.0], [0.0, 11.782, 0.0], [0.0, 0.0, 34.502]], "sites_fractional": [["Ga", 0.0008, 0.992, 0.4205], ["In", 0.2065, 0.2142, 0.4399], ["Ga", 0.968, 0.4805, 0.4142], ["In", 0.2409, 0.7158, 0.4306], ["Ga", 0.455, 0.9647, 0.4264], ["In", 0.7834, 0.2904, 0.4333], ["Ga", 0.5249, 0.5308, 0.4303], ["In", 0.7624, 0.7667, 0.434], ["As", 0.1145, 0.3603, 0.386], ["As", 0.3703, 0.1302, 0.391], ["As", 0.1185, 0.8571, 0.3821], ["As", 0.3887, 0.621, 0.3846], ["As", 0.6165, 0.375, 0.3898], ["As", 0.8808, 0.1327, 0.3868], ["As", 0.608, 0.8708, 0.3874], ["As", 0.8768, 0.6369, 0.3821], ["Ga", 0.9966, 0.2467, 0.3409], ["In", 0.2502, 0.9978, 0.3435], ["Ga", 0.9984, 0.7482, 0.3393], ["In", 0.2491, 0.4959, 0.3432], ["Ga", 0.4976, 0.2496, 0.345], ["In", 0.7427, 0.9993, 0.3444], ["Ga", 0.5003, 0.7507, 0.3421], ["In", 0.7448, 0.4971, 0.3425], ["As", 0.1151, 0.125, 0.2988], ["As", 0.385, 0.375, 0.2988], ["As", 0.1151, 0.625, 0.2988], ["As", 0.385, 0.875, 0.2988], ["As", 0.6151, 0.125, 0.2988], ["As", 0.885, 0.375, 0.2988], ["As", 0.6151, 0.625, 0.2988], ["As", 0.885, 0.875, 0.2988], ["Ga", 0.0, 0.0, 0.2561], ["In", 0.25, 0.25, 0.2561], ["Ga", 0.0, 0.5, 0.2561], ["In", 0.25, 0.75, 0.2561], ["Ga", 0.5, 0.0, 0.2561], ["In", 0.75, 0.25, 0.2561], ["Ga", 0.5, 0.5, 0.2561], ["In", 0.75, 0.75, 0.2561], ["As", 0.1151, 0.375, 0.2134], ["As", 0.385, 0.125, 0.2134], ["As", 0.1151, 0.875, 0.2134], ["As", 0.385, 0.625, 0.2134], ["As", 0.6151, 0.375, 0.2134], ["As", 0.885, 0.125, 0.2134], ["As", 0.6151, 0.875, 0.2134], ["As", 0.885, 0.625, 0.2134], ["Ga", 0.0, 0.25, 0.1707], ["In", 0.25, 0.0, 0.1707], ["Ga", 0.0, 0.75, 0.1707], ["In", 0.25, 0.5, 0.1707], ["Ga", 0.5, 0.25, 0.1707], ["In", 0.75, 0.0, 0.1707], ["Ga", 0.5, 0.75, 0.1707], ["In", 0.75, 0.5, 0.1707], ["As", 0.1151, 0.125, 0.1281], ["As", 0.385, 0.375, 0.1281], ["As", 0.1151, 0.625, 0.1281], ["As", 0.385, 0.875, 0.1281], ["As", 0.6151, 0.125, 0.1281], ["As", 0.885, 0.375, 0.1281], ["As", 0.6151, 0.625, 0.1281], ["As", 0.885, 0.875, 0.1281], ["Ga", 0.0035, 0.9968, 0.0843], ["In", 0.2565, 0.2437, 0.0834], ["Ga", 0.9984, 0.5027, 0.086], ["In", 0.2566, 0.7494, 0.0853], ["Ga", 0.5012, 0.0004, 0.082], ["In", 0.7589, 0.2384, 0.0845], ["Ga", 0.5014, 0.4981, 0.0867], ["In", 0.7466, 0.756, 0.0832], ["As", 0.121, 0.383, 0.0445], ["As", 0.3887, 0.1237, 0.035], ["As", 0.1228, 0.8725, 0.0423], ["As", 0.4112, 0.6359, 0.0407], ["As", 0.6114, 0.3663, 0.0472], ["As", 0.8916, 0.1149, 0.0385], ["As", 0.6317, 0.8951, 0.0361], ["As", 0.8878, 0.6302, 0.0411], ["Ga", 0.9891, 0.2726, 0.0035], ["In", 0.25, 0.9923, 0.9937], ["Ga", 0.0235, 0.7385, 0.9986], ["In", 0.2331, 0.5503, 0.0116], ["Ga", 0.5308, 0.2449, 0.9963], ["In", 0.7557, 0.0299, 0.9805], ["Ga", 0.5367, 0.7566, 0.995], ["In", 0.7591, 0.479, 0.0089], ["O", 0.0824, 0.6183, 0.8912], ["Ga", 0.5883, 0.7691, 0.7325], ["O", 0.2574, 0.2567, 0.5882], ["O", 0.1334, 0.8012, 0.4852], ["O", 0.0366, 0.4611, 0.7283], ["O", 0.0578, 0.3369, 0.5731], ["O", 0.9419, 0.7322, 0.7423], ["O", 0.134, 0.2405, 0.6517], ["Y", 0.3755, 0.5793, 0.6855], ["N", 0.6874, 0.8003, 0.5584], ["O", 0.7285, 0.4067, 0.639], ["Y", 0.5322, 0.1642, 0.9096], ["N", 0.3391, 0.9679, 0.8467], ["Ga", 0.3546, 0.982, 0.9029], ["Ga", 0.7571, 0.9146, 0.5275], ["O", 0.9485, 0.4971, 0.5328], ["Ga", 0.1898, 0.9011, 0.8465], ["O", 0.3132, 0.8882, 0.6594], ["Ga", 0.808, 0.6649, 0.7296], ["Ga", 0.5703, 0.073, 0.5784], ["Ga", 0.5988, 0.3991, 0.9232], ["O", 0.6221, 0.6419, 0.4456], ["O", 0.2841, 0.8978, 0.9429], ["Ga", 0.7752, 0.7585, 0.5971], ["O", 0.881, 0.6848, 0.4797], ["Ga", 0.2867, 0.3749, 0.8652], ["Ga", 0.7819, 0.1959, 0.5315], ["Ga", 0.3095, 0.448, 0.4942], ["N", 0.5724, 0.8197, 0.8547], ["Ga", 0.7993, 0.0227, 0.8958], ["Ga", 0.763, 0.1451, 0.7231], ["O", 0.0471, 0.2937, 0.954], ["N", 0.6328, 0.2169, 0.7044], ["N", 0.782, 0.5072, 0.7141], ["O", 0.2637, 0.729, 0.5896], ["O", 0.7532, 0.3205, 0.5623], ["O", 0.2246, 0.3842, 0.9133], ["Y", 0.9227, 0.5684, 0.8575], ["Ga", 0.144, 0.988, 0.7617], ["Y", 0.8499, 0.2914, 0.927], ["Ga", 0.1841, 0.6376, 0.8494], ["Ga", 0.0112, 0.99, 0.9368], ["N", 0.8971, 0.4184, 0.4577], ["Y", 0.9958, 0.1296, 0.6846], ["O", 0.8061, 0.6189, 0.6147], ["N", 0.224, 0.307, 0.4929], ["N", 0.0722, 0.8997, 0.8038], ["Ga", 0.5846, 0.1201, 0.4981], ["O", 0.7933, 0.2845, 0.8085], ["N", 0.9779, 0.8299, 0.9539], ["O", 0.4093, 0.1145, 0.6743], ["Y", 0.4246, 0.9613, 0.7114], ["O", 0.5012, 0.0065, 0.4767], ["Ga", 0.6503, 0.6184, 0.9216], ["O", 0.5464, 0.1224, 0.844], ["O", 0.8261, 0.0301, 0.6909], ["O", 0.5472, 0.4289, 0.5816], ["O", 0.5935, 0.5199, 0.8838], ["Ga", 0.5891, 0.8555, 0.9086], ["Ga", 0.5429, 0.2567, 0.7465], ["Y", 0.4115, 0.4886, 0.7975], ["N", 0.1822, 0.142, 0.7708], ["O", 0.34, 0.1383, 0.9122], ["O", 0.926, 0.1921, 0.5121], ["O", 0.2883, 0.3578, 0.7828], ["O", 0.9339, 0.4343, 0.9002], ["O", 0.1125, 0.0932, 0.5555], ["O", 0.8557, 0.3466, 0.9881], ["O", 0.2634, 0.8716, 0.7461], ["O", 0.6908, 0.2412, 0.4846], ["O", 0.6999, 0.5295, 0.5131], ["O", 0.6808, 0.4987, 0.9554], ["O", 0.4877, 0.3215, 0.9512], ["N", 0.5776, 0.1852, 0.6153], ["Ga", 0.7418, 0.9135, 0.6708], ["Y", 0.3102, 0.1587, 0.5379], ["N", 0.3088, 0.4981, 0.5496], ["N", 0.4266, 0.1563, 0.7595], ["Ga", 0.0941, 0.1992, 0.5988], ["O", 0.0847, 0.9849, 0.711], ["O", 0.3148, 0.4479, 0.6302], ["N", 0.8803, 0.2573, 0.7175], ["O", 0.6259, 0.1458, 0.9706], ["Y", 0.9015, 0.4633, 0.5943], ["Y", 0.6071, 0.7022, 0.5082], ["O", 0.4323, 0.3429, 0.8492], ["Y", 0.655, 0.3669, 0.8378], ["O", 0.2377, 0.5804, 0.4733], ["O", 0.9109, 0.8836, 0.4435], ["Ga", 0.1513, 0.672, 0.621], ["Ga", 0.6355, 0.5043, 0.7408], ["O", 0.0355, 0.3688, 0.8034], ["Ga", 0.5672, 0.1277, 0.6657], ["N", 0.8084, 0.0042, 0.8435], ["Ga", 0.8461, 0.5376, 0.4946], ["O", 0.4865, 0.2182, 0.5233], ["Y", 0.0798, 0.4758, 0.9347], ["N", 0.5682, 0.3964, 0.7743], ["O", 0.4782, 0.6312, 0.625], ["Ga", 0.9861, 0.7618, 0.7922], ["Y", 0.1557, 0.7725, 0.9233], ["O", 0.2889, 0.9914, 0.5117], ["N", 0.8857, 0.0963, 0.9335], ["O", 0.0961, 0.531, 0.6071], ["O", 0.2038, 0.239, 0.8517], ["Y", 0.5856, 0.3873, 0.5197], ["N", 0.6688, 0.6598, 0.7616], ["O", 0.7952, 0.668, 0.9029], ["Y", 0.8865, 0.3915, 0.7653], ["Ga", 0.6476, 0.3194, 0.6049], ["Y", 0.3232, 0.2556, 0.6497], ["N", 0.734, 0.9105, 0.9283], ["N", 0.6817, 0.2866, 0.8972], ["O", 0.5913, 0.9645, 0.6666], ["Y", 0.1132, 0.4365, 0.6734], ["Y", 0.6574, 0.5761, 0.654], ["O", 0.7153, 0.7623, 0.6914], ["O", 0.1223, 0.0723, 0.9628], ["O", 0.9857, 0.0992, 0.6215], ["Y", 0.1525, 0.4877, 0.7735], ["Ga", 0.292, 0.2401, 0.7456], ["Y", 0.3729, 0.1593, 0.8229], ["Ga", 0.9681, 0.8141, 0.4883], ["O", 0.2727, 0.3429, 0.7033], ["Y", 0.6218, 0.9852, 0.8109], ["N", 0.1284, 0.6363, 0.9734], ["Ga", 0.4171, 0.5143, 0.5928], ["O", 0.0714, 0.6306, 0.81], ["O", 0.5033, 0.9808, 0.9198], ["O", 0.9856, 0.1347, 0.825], ["O", 0.6953, 0.8511, 0.4824], ["O", 0.5405, 0.5085, 0.6965], ["O", 0.9495, 0.3958, 0.6501], ["N", 0.4281, 0.7599, 0.5207], ["O", 0.8672, 0.7374, 0.8268], ["Y", 0.031, 0.3486, 0.5086], ["Ga", 0.4113, 0.8077, 0.8441], ["Ga", 0.0164, 0.0589, 0.513], ["O", 0.3048, 0.582, 0.7489], ["Ga", 0.207, 0.9416, 0.4712], ["O", 0.4642, 0.4631, 0.4766], ["Y", 0.1631, 0.8306, 0.6871], ["O", 0.7761, 0.511, 0.8242], ["Ga", 0.8429, 0.7949, 0.929], ["Ga", 0.9765, 0.9806, 0.8417], ["O", 0.2568, 0.5065, 0.8373], ["Y", 0.263, 0.6877, 0.5274], ["Ga", 0.8275, 0.3757, 0.6831], ["N", 0.0972, 0.0588, 0.4615], ["Y", 0.6922, 0.6811, 0.8257], ["O", 0.5605, 0.9088, 0.7567], ["Y", 0.4103, 0.827, 0.6114], ["Y", 0.1694, 0.1986, 0.9161], ["O", 0.8279, 0.8807, 0.6257], ["O", 0.3222, 0.8828, 0.4395], ["N", 0.9303, 0.9232, 0.5289], ["N", 0.6896, 0.0654, 0.5379], ["Y", 0.986, 0.9366, 0.5961], ["N", 0.2617, 0.7624, 0.8662], ["O", 0.1926, 0.6377, 0.6724], ["N", 0.5625, 0.7309, 0.9442], ["O", 0.0711, 0.8062, 0.6293], ["Ga", 0.4285, 0.9166, 0.5218], ["Ga", 0.8311, 0.1384, 0.8119], ["N", 0.4439, 0.9864, 0.5712], ["Ga", 0.1035, 0.228, 0.8084], ["O", 0.749, 0.0761, 0.7715], ["Ga", 0.2034, 0.4208, 0.5836], ["Ga", 0.3558, 0.7365, 0.7554], ["N", 0.445, 0.7487, 0.7099], ["N", 0.0735, 0.9519, 0.8856], ["O", 0.4159, 0.6994, 0.8033]]}, "definitions": "The barrier for holes is the channel's valence edge less the insulator's, and that for electrons is the insulator's conduction edge less the channel's. By our own rule, the glass's valence edge passes over one filled level for every 20 anions, which in oxides usually puts it 0.2 to 0.7 eV under the highest, and with nitrogen can put it further. Its conduction edge passes over up to as many empty levels that are spread over fewer than ten atoms.", "run_times": ["r²SCAN and HSE06 on the channel's crystal in our DFT code (8 atoms): 279 s on 16 vCPUs (AMD EPYC).", "melt, quench and vibrations of the glass with PET-MAD, 6 runs (115 atoms): 2,278 to 2,410 s each on 4 vCPUs (AMD EPYC).", "r²SCAN relaxation of the glass in our DFT code, 6 runs (115 atoms): 124 to 442 s each on 16 vCPUs (AMD EPYC, Intel Xeon).", "levels of the glass in our DFT code, once with HSE06 and twice with dielectric-dependent PBE0, 6 runs (115 atoms): 286 to 561 s each on 16 vCPUs (AMD EPYC, Intel Xeon).", "melt and quench of the insulator on the channel with PET-MAD, 10 runs (260 atoms): 672 to 1,534 s each on 16 vCPUs (AMD EPYC, Intel Xeon).", "r²SCAN relaxation of the stack in our DFT code, 10 runs (260 atoms): 292 to 2,366 s each on 16 vCPUs (AMD EPYC, Intel Xeon)."]}